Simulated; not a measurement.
{"formula": "Y2ZrRu", "space_group": "Imm2", "property": "relaxed structure and formation energy", "method": {"name": "r²SCAN", "program": "dft", "known_error": "On alloys and other crystals with few anions or none in our tests, it missed measured formation enthalpies by 0.05 eV per atom and volumes by 1.5% on average. Its competing phases and elements may have used any of our builds. Put on one zero, their energies agreed within 0.13 meV per atom in nine of ten, but about one magnetic run in fifty ended in another state."}, "notes": ["A learned potential took the relaxation's first steps, and DFT finished it. No distortion of lower symmetry was looked for, except any that an order of spins or orbitals brings, so the crystal may be unstable against one.", "The hull is built from a list of measured and predicted phases of these elements, in the same method. Most of those were relaxed by a learned potential and then loosely by DFT, which in a few left the potential's cell as it was.", "In our tests the cohesive energies of 22 transition metals missed by 0.4 eV per atom on average, and a compound carries its elements' errors in proportion.", "The states at the Fermi level are averaged over about 0.1 eV.", "A label such as Y1 counts that element's sites, in the structure's order.", "The formation energy is relative to hcp Y (ferromagnetic in r²SCAN, unlike the real metal; the moments lower that metal by about 40 meV per Y atom), ω-Zr (lower in r²SCAN than its usual form) and hcp Ru.", "Our list of phases has no other structure of this formula, so none was compared."], "structure": {"cell": {"a": 3.506, "b": 5.241, "c": 10.519}, "sites": [["Y", "2a", 0, 0, 0], ["Y", "2b", 0, 0.5, 0.2035], ["Zr", "2a", 0, 0, 0.4002], ["Ru", "2b", 0, 0.5, 0.7185]], "relaxed_in": "r²SCAN", "before_relaxation": {"source": "a calculated one from the Alexandria database", "space_group": "Imm2", "cell": {"a": 3.509, "b": 5.241, "c": 10.513}, "sites": [["Y", "2a", 0, 0, 0], ["Y", "2b", 0, 0.5, 0.2061], ["Zr", "2a", 0, 0, 0.4052], ["Ru", "2b", 0, 0.5, 0.7201]]}}, "values": {"formation_energy_eV_per_atom": -0.244, "energy_above_hull_meV_per_atom": 116, "cohesive_energy_eV_per_atom": 5.3, "band_gap_eV": 0.0, "states_at_fermi_level_per_eV_per_atom": 0.83, "unenhanced_sommerfeld_coefficient_mJ_per_K2_per_mol_of_atoms": 1.95, "density_g_per_cm3": 6.36, "volume_Å3_per_atom": 24.16, "magnetic_order": "none", "dimensions_of_bonding": 3, "is_polar": true, "nearest_neighbours_Å": {"Zr–Ru": 2.59, "Y–Ru": 2.89}, "neighbours": {"Y1": "2 Ru at 2.89 Å (75° apart), 4 Zr at 3.32 Å and 6 Y (2 at 3.38, 2 at 3.51 and 2 at 3.58 Å)", "Y2": "4 Ru at 3.16 Å, 4 Zr (2 at 3.34 and 2 at 3.64 Å) and 6 Y (2 at 3.38, 2 at 3.51 and 2 at 3.58 Å)", "Zr": "2 Ru at 2.59 Å (85° apart), 8 Y (4 at 3.32, 2 at 3.34 and 2 at 3.64 Å) and 2 Zr at 3.51 Å [distorted anticuboctahedron]", "Ru": "2 Zr at 2.59 Å (85° apart) and 6 Y (2 at 2.89 and 4 at 3.16 Å)"}, "shortest_distances_of_other_pairs_Å": {"Ru–Ru": 3.51}, "lowest_mixture_of_other_formulas": [{"formula": "ZrRu", "space_group": "Pm-3m", "share_of_atoms": 0.5, "formation_energy_eV_per_atom": -0.72, "structure_is_from": "the Materials Project"}, {"formula": "Y", "share_of_atoms": 0.5}], "energy_above_that_mixture_meV_per_atom": 116}, "notes_on_the_results": {"notes": ["No lower state came from starting with parallel or opposed spins."]}, "run_times": {"relaxation_and_ground_state": ["The learned potential PET-MAD, first guess at the structure, which DFT may not use (4 atoms): 14 s on 4 vCPUs (Intel Xeon).", "r²SCAN single point, 16 runs: from 8 s (4 atoms, 432 k-points, light settings) to 23 s (8 atoms, 160 k-points, spin-polarised, light settings) on 4 vCPUs, summing to 3.6 min.", "r²SCAN single point, 3 runs (8 atoms, spin-polarised, light settings): from 12 s (216 k-points) to 16 s (240 k-points) on 16 vCPUs (AMD EPYC), summing to 44 s.", "r²SCAN relaxation (4 atoms, 432 k-points, 5 steps): 16 s on 4 vCPUs (AMD EPYC).", "r²SCAN relaxation (4 atoms, 2,560 k-points, 5 steps): 19 s on 16 vCPUs (AMD EPYC).", "r²SCAN single point with band energies (4 atoms, 480 k-points, bands at 408 k-points): 21 s on 4 vCPUs (AMD EPYC).", "Together these used 35 vCPU-minutes."]}}